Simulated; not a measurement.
{"fragment": "W(CO)", "formula": "WCO", "face": "W(110)", "about": "Part of a network of reactions for the thermal atomic layer deposition of W on itself. The slab was cut from the crystal at rev-vdW-DF2's lattice (a = 3.172 Å), and is 6.7 Å thick, with its lowest 50% of atoms held. In rev-vdW-DF2's tests of this slab with Cl, CO and an adatom, a finer k-mesh than the energies' moved an energy of adsorption by up to 0.04 eV (2.1%), a wider cell (where the site was the same) by 0.010 eV (0.5%), and more held layers by 0.02 eV (0.8%), where the percentages are of those energies' mean size.", "method": "Plane-wave PAW DFT. rev-vdW-DF2 made the structures and vibrations, from starts that learned potentials proposed, and r²SCAN+rVV10, optB88-vdW and RPBE are single points on those structures. optB88-vdW is close kin to rev-vdW-DF2, so their agreement shows little, and RPBE has no dispersion, so it binds large fragments too weakly. A star marks what is adsorbed. Each fragment is alone in its cell on a clean face, where a film that grows is crowded and rough. Energies are electronic, with no zero-point energy unless they say so. The slab is W64, with its lowest 32 atoms held, in a cell of 1.14 nm² by 22.5 Å, with a dipole correction. Its k-mesh is 3×3 for structures and 3×3 for energies, which are extrapolated from a Gaussian smearing of 0.2 eV. Each energy had a search for lower electronic states. rev-vdW-DF2's also tested for a magnet, and the other methods have spin only where it found one. Free molecules and solids were relaxed in rev-vdW-DF2 too, in cells and meshes of their own, and each method has one cutoff for them and the slab. Atoms count as bonded within 1.22 times the sum of their covalent radii plus 0.1 Å, and hollows of different stacking aren't told apart. Wavenumbers are with the slab held still, so by the reduced mass the stretch of a bond to one of its atoms is too low, by up to about half where that atom is much the lighter.", "search": "The learned potential PET-MAD relaxed 112 starts, which were made by docking it at random sites. It then tried 64 changes to the lowest. Another learned potential relaxed 144 more starts. DFT relaxed 6 of the proposed structures. Its state came from none of those searches' starts, but from a second search or a saddle's descent.", "known_errors": ["Against 9 binding energies of H, O and small molecules on Ru, Rh and Ir, derived from measurements, the mean absolute error was 0.33 eV (29% of the mean size) in rev-vdW-DF2, 0.49 (43%) in r²SCAN+rVV10, 0.33 (29%) in optB88-vdW and 0.29 (25%) in RPBE. In rev-vdW-DF2, all of them were too strong. RPBE's error is mostly that of NH₃ and two alkanes, which it binds too weakly or not at all. In rev-vdW-DF2, 7 differences between them of over 0.2 eV (0.61 on average) were 25% off, and 100% had the right sign. So rev-vdW-DF2 missed our pass mark (0.2 eV and 25%, with differences under 50% off and 85% right in sign). Trends between faces are barely tested. No measured case had a halogen, a precursor or a large ligand, or was on Mo or a compound.", "In all 26 whole reactions that were checked against tabulated enthalpies (of metal halides, carbonyls and RuO₄), all four methods put the way from the gaseous precursor to the film too far uphill, by a mean 1.6 to 1.9 eV a molecule (47% to 57% of the mean size). Their spread doesn't show this error, and how it's shared among the steps is unknown.", "A random 75 early fragments were searched again, about three times as hard and from another seed. In rev-vdW-DF2 that found a state over 0.1 eV lower (3% of a mean formation energy) in 6 of them, by at most 0.8 eV. The larger ones among them had had about 50 to 65 starts on PET-MAD, where later ones have 112."], "formation_energy_eV": {"reaction": "W(solid) + CH4(g) + H2O(g) → W(CO)* + 3 H2(g)", "rev-vdW-DF2": 1.95, "r²SCAN+rVV10": 2.1, "optB88-vdW": 1.82, "RPBE": 2.26, "range": "0.44 eV, 22% of their mean size (0.28 eV without RPBE)", "signs": "agree"}, "in_rev-vdW-DF2": {"bonded": "W to 4 W; C to 1 W", "bonds_to_the_slab_Å": {"W1–W(s)": [2.48, 2.48, 2.79, 2.91], "C2–W(s)": [1.99]}, "own_bonds_Å": {"W1–C2": 2.19, "W1–O3": 2.35, "C2–O3": 1.22}, "bader_charge_e": -0.55, "bader_charges_e": {"W1": 0.22, "C2": 0.35, "O3": -1.12}, "work_function_eV": {"clean": 5.02, "with_it": 4.88}, "d_band_centre_of_the_bonded_atoms_when_clean_eV": 0.0, "largest_move_of_a_slab_atom_Å": 0.2, "wavenumbers_cm-1": "67 79 118 159 180 389 414 526 1611", "poses_and_their_eV_above_it_on_the_structures_mesh": [["W to 4 W; C to 1 W", 0.0], ["W to 4 W; C to 3 W; O to 1 W", 0.07], ["W to 4 W; C to 2 W; O to 2 W", 0.51], ["W to 4 W", 0.56], ["W to 4 W; C to 3 W; O to 1 W", 0.67]], "structure_Å": "W1 0.00 0.00 1.91; C2 -1.78 1.25 2.18; O3 -1.51 1.07 3.36; W(s) 0.98 1.28 0.02; W(s) 1.86 -1.31 0.09; W(s) -1.80 1.27 0.19; W(s) -0.88 -1.35 0.02"}, "run_times": ["a search for a fragment's poses with the learned potential PET-MAD (67 atoms): 217 s on 16 vCPUs (AMD EPYC).", "relaxations with a learned potential, and not DFT (67 atoms): 17 s on one shared H100.", "rev-vdW-DF2 relaxation of a slab, 7 runs (64 to 67 atoms): 78 to 596 s each on 16 vCPUs (AMD EPYC, Intel Xeon).", "rev-vdW-DF2 single point on a slab, with a search for lower electronic states, 4 runs (64 to 67 atoms): 35 to 620 s each on 16 vCPUs (AMD EPYC, Intel Xeon).", "r²SCAN+rVV10 single point on a slab, with a search for lower electronic states, 2 runs (64 to 67 atoms): 196 to 211 s each on 16 vCPUs (Intel Xeon).", "optB88-vdW single point on a slab, with a search for lower electronic states, 2 runs (64 to 67 atoms): 45 to 75 s each on 16 vCPUs (AMD EPYC).", "RPBE single point on a slab, with a search for lower electronic states, 2 runs (64 to 67 atoms): 36 to 39 s each on 16 vCPUs (AMD EPYC).", "rev-vdW-DF2 force constants of an adsorbate by finite differences in the DFT code (67 atoms): 709 s on 16 vCPUs (AMD EPYC)."]}